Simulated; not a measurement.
{"formula": "Zn2V2O7", "space_group": "C2/c", "property": "point defect", "of": {"defect": "O vacancy", "site": ["O", "8f", 0.2169, 0.4163, 0.1143]}, "method": {"name": "r²SCAN supercell at one k-point, searched from several starting structures in PBEsol, corrected for its size, and set against HSE06's band edges", "program": "VASP 6.6.1, with our DFT code for the band edges and the permittivity, and pydefect 0.10.1 for the correction", "known_error": "Seven anion vacancies' levels were 0.6 eV from measured ones on average; formation energies were 0.5 eV off for Schottky and Frenkel pairs, nearly all in halides, and a like calculation of neutral oxygen vacancies was 0.8 eV off."}, "notes": ["Only the nearest neighbours are listed, so longer bonds may be left out. In such a compound of V, HSE06's gap may be too wide as well as too narrow, and the levels' depths err with it. The edges' error also passes into the formation energies of charged states, and of those with a shallow or localised carrier.", "The remaining notes are on the crystal's structure and ground state.", "In our tests on thirteen oxides of pentavalent V, the gap in r²SCAN was from 13% narrower than the measured one to 30% wider, and more often wider."], "caution": "Some of these results are doubtful; see the notes after them.", "structure": {"cell": {"a": 7.47, "b": 8.262, "c": 10.1, "beta": 111.62}, "sites": [["Zn", "8f", 0.1773, 0.0744, 0.4791], ["V", "8f", 0.2436, 0.255, 0.7936], ["O", "4e", 0, 0.6879, 0.25], ["O", "8f", 0.1108, 0.096, 0.105], ["O", "8f", 0.2156, 0.2703, 0.3618], ["O", "8f", 0.2169, 0.4163, 0.1143]], "relaxed_in": "r²SCAN", "starting_structure": "a calculated one from the Materials Project"}, "values": {"host_band_gap_eV": 4.04, "stable_charges": [2, 1, 0], "further_charges_may_be_stable": true, "transition_levels": [{"charges": "+2/+1", "above_valence_band_eV": 2.4, "below_conduction_band_eV": 1.64, "kind": "electron localised at the defect"}, {"charges": "+1/0", "above_valence_band_eV": null, "below_conduction_band_eV": null}], "formation_energy_with_fermi_level_at_valence_band_top_eV": {"+2": -3.93, "+1": -1.53, "0": null}, "formation_energy_with_fermi_level_in_mid_gap_eV": 0.1, "growth_for_these_energies": {"favours_the_defect": "most", "chemical_potentials_from_elements_at_0_K_eV": {"O": -2.27}, "in_equilibrium_with": ["solid Zn₃V₂O₈ from the Materials Project", "solid V₅O₉"]}, "opposite_growth": {"chemical_potentials_from_elements_at_0_K_eV": {"O": -1.1}, "in_equilibrium_with": ["O₂ gas at 1000 K and 1 bar"], "adds_to_formation_energy_eV": 1.17}, "unpaired_electrons": {"+2": 0, "+1": 1}, "capture_of_a_carrier": {"charge_before": 1, "captures": "hole", "zero_phonon_line_eV": 2.4, "relaxation_energy_eV": 0.77, "mean_phonon_energy_meV": 91, "huang_rhys_factor": 8.5, "classical_barrier_to_nonradiative_capture_eV": 0.87, "emission_peak_if_radiative_eV": 1.63, "emission_width_at_300_K_eV": 0.64}}, "ground_state": {"method": "r²SCAN", "program": "our DFT code", "energy_above_hull_meV_per_atom": 0, "magnetic_order": "none"}, "notes_on_the_results": {"notes": ["Charges from +2 to −2 were calculated, in a supercell of 88 atoms whose images lie 10.1 Å apart. There, at one mean-value k-point, away from Γ, VASP relaxed 15 defect structures with PBEsol, and then, with r²SCAN, the best at each charge that the defect held. A relaxation stops, often at its first step in the second functional, once it is predicted to gain under 4 meV more in the first or 8 meV in the second, and that gain is counted. One that runs out of steps may have up to 50 meV left. The size correction (after Kumagai and Oba) uses a static permittivity of 8.7 to 10.6 by axis. Of three sites it is on the one that is lowest at a charge of +2, by 1.37 and 2.06 eV in PBEsol. Its other charges were started only there, and on another site its levels may differ. Of the four sites that O has, only three were calculated.", "Aligned by the mean electrostatic potential, HSE06's valence-band top lies 0.78 eV below r²SCAN's, and its conduction-band bottom 0.50 eV above r²SCAN's, whose gap is 2.76 eV with the supercell's settings. Unless it is said below, a deep level stays put while those edges move, so its depth changes by that edge's shift.", "At the level (+2/+1) the electron is localised on a single V (one with 4 O neighbours). Its energy is taken from the orbital that it fills, in the distorted cell with that orbital empty, since r²SCAN would spread it out, and moves with the conduction-band bottom from r²SCAN to HSE06. The level (+1/0) isn't given: a further electron may well be held like the one before it, but this method can't show how deeply.", "At a charge of +2, one V atom nearby moves 1.1 Å away from the site, and then has 4 O at 1.67 to 1.84 Å. At a charge of −1, with one unpaired electron and 73% of the atoms' spin on two V, its nearest V (at first 1.66 Å away) moves about 0.15 Å inwards, and its nearest Zn (at first 1.94 Å away) moves about 0.5 Å inwards. At a charge of +1 the defect has the localised electron. 67% of its orbital is on one V, with 13% in all on two more V nearby. The first V's 4 bonds to O, of 1.68 to 1.83 Å, lengthen by between 0.03 and 0.07 Å.", "At a charge of +1 the defect can capture a hole from the valence-band top, which frees 2.40 eV. The atoms then move, by 1.8 amu^½ Å in mass-weighted distance, and give 0.77 eV to phonons, so the emission peaks at 1.63 eV. Of that relaxation, 0.37 eV is the correction for the cell's size, mostly for the ions' polarisation beyond it. The motion and its forces are only those within the cell. By the forces that set off that motion, the phonons' mean energy is 91 meV, and so the Huang–Rhys factor is 8.5. That makes the band 0.62 eV wide at half its height in the cold, and 0.64 eV at 300 K. The two states' parabolas cross 0.87 eV up, which is the classical barrier to capture without light. Any error in HSE06's gap passes into these energies. Stiff modes rule the phonons' mean energy, so the Huang–Rhys factor is a lower bound. In our tests in GaN, this method's emission peaks were 0.15 to 0.9 eV too low.", "These further numbers aren't settled. By r²SCAN's own states, at +2, +1, 0, −1 and −2, without the trapped one, (+1/−1) lies 0.27 eV below the conduction-band bottom, and (+1/0) lies 0.03 eV inside the conduction band.", "By this method an electron also traps itself in the perfect crystal, by 0.33 eV, so no more than the rest of its depth binds it to the defect. Whether a charge more negative than 0 is stable isn't known, since that turns on an energy that this method can't give.", "These numbers aren't settled, and are only for information. With the Fermi level at the valence-band top, the formation energy came out at 2.25 eV or less at a charge of 0 and 6.11 eV at −1. A bound isn't a run's energy, but that of the next charge with a weakly bound carrier added.", "O₂ is taken as no richer than at 1000 K and 1 bar, and all else is at 0 K. With the Fermi level less than 1.97 eV above the valence-band top its energy is below zero, so it would form until it had pushed the Fermi level back."]}, "run_times": {"this_property": ["Our DFT code, r²SCAN single point (22 atoms, 30 k-points): 11 s on 4 vCPUs (AMD EPYC).", "Our DFT code, HSE06 single point with band energies (22 atoms, 30 k-points, bands at 2 k-points): 1.9 min on 16 vCPUs (AMD EPYC).", "Our DFT code, r²SCAN single point with band energies (22 atoms, 75 k-points, bands at 4 k-points): 13 s on 4 vCPUs (AMD EPYC).", "Our DFT code, r²SCAN DFPT Γ-point phonons, permittivity and Born charges with their ground state (22 atoms, 48 k-points, further k-points of its own for the field's response): 45 s on 16 vCPUs (AMD EPYC).", "pydefect, finite-size charge corrections, 21 runs: 2 to 3 s each on 4 vCPUs (AMD EPYC), summing to 52 s.", "Its runs, timed or not, include those on the perfect crystal, and any on an element, but not those behind its hull of competing phases."]}}